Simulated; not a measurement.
{"series": "A molecule breaks one of a surface atom's bonds (the etchant: FNO; the proton's relay: none; the atom's end groups: F; the atom's bonds to the solid: 3; the kind of bond: one to the solid)", "what_changes": "the surface and its site, and where an atom has unlike bonds the one that breaks", "about": "These values are gathered from the members' own records, and the series may have further members that aren't given here. A pair of members is compared in the methods that have both. The methods disagree on it if two put it in opposite orders, each by more than any stated margin, and it's otherwise too close to tell if one is within that margin. Signs are counted likewise. A percentage is null where the mean size is within the margin. Agreement between methods doesn't show that they're right.", "quantities": [{"quantity": "the barrier from the lowest earlier minimum on the surface to the saddle, in eV", "methods_and_checks": [{"for": ["Si(111), with one F on each top Si atom; site 1; (*Si)₃SiF; bond to *Si (a back bond)"], "about": "Plane-wave PAW DFT on slabs in the DFT code, with no zero-point terms. A learned potential proposed the structures, r²SCAN+rVV10 converged them, and any other method is a single point on those. Where 17 saddles from the same search were set against experiments, mostly for small molecules on silicon and metals, r²SCAN+rVV10's energy from the gas was off by 0.38 eV on average (70% of their mean size), and too low in 16. Against seven measured activation energies of eliminations from silanes, halodisilanes and germanes in the gas, r²SCAN+rVV10 with zero-point terms was off by 0.18 eV on average (8%), and missed our mark on the changes between like reactions (0.28 eV off, or about 100% of their mean size). On those molecules ωB97M-V (7%) and CCSD(T) (5%) met our marks. The highest step of one atom's removal didn't predict the measured activation energies of eight whole etches of Si and SiO₂, and missed our mark. Three of those, all by halogens or their atoms, had a stage for which no path to a stable product was found, and the other five were off by 0.8 eV on average (about 80%). RPBE has no dispersion term, so can put a state that dispersion binds, as it does a large adsorbed molecule, far too high. The methods' agreement is therefore also counted without it."}, {"for": ["α-cristobalite SiO₂(101) with 4.9 single silanols per nm²; site 1; (*O)₃SiF; bond to *O (a back bond)", "β-Si₃N₄(0001) with 6.0 NH₂ and 6.0 NH per nm²; site 1; (*N)₂(*NH)SiF; bond to *NH (a back bond)"], "about": "Plane-wave PAW DFT on slabs in the DFT code, with no zero-point terms. A learned potential proposed the structures, r²SCAN+rVV10 converged them, and any other method is a single point on those. Where 17 saddles from the same search were set against experiments, mostly for small molecules on silicon and metals, r²SCAN+rVV10's energy from the gas was off by 0.38 eV on average (70% of their mean size), and too low in 16. Against seven measured activation energies of eliminations from silanes, halodisilanes and germanes in the gas, r²SCAN+rVV10 with zero-point terms was off by 0.18 eV on average (8%), and missed our mark on the changes between like reactions (0.28 eV off, or about 100% of their mean size). On those molecules ωB97M-V (7%) and CCSD(T) (5%) met our marks. The highest step of one atom's removal didn't predict the measured activation energies of eight whole etches of Si and SiO₂, and missed our mark. Three of those, all by halogens or their atoms, had a stage for which no path to a stable product was found, and the other five were off by 0.8 eV on average (about 80%). RPBE has no dispersion term, so can put a state that dispersion binds, as it does a large adsorbed molecule, far too high. The methods' agreement is therefore also counted without it. A value “on a cluster” is a hybrid's on the slab, corrected to the named method on a cluster that is cut from it, and so isn't independent of that hybrid's."}], "members": [{"member": "Si(111), with one F on each top Si atom; site 1; (*Si)₃SiF; bond to *Si (a back bond)", "note": "Other bonds changed too, so its value isn't this step's. One of its states has partly filled levels, and so no true spin state."}, {"member": "α-cristobalite SiO₂(101) with 4.9 single silanols per nm²; site 1; (*O)₃SiF; bond to *O (a back bond)", "note": "Its own record lists a doubt.", "r²SCAN+rVV10": 0.67, "CCSD(T) on a cluster": 0.81, "HSE06-D3(BJ)": 0.85, "rev-vdW-DF2": 0.82, "RPBE": 1.24, "ωB97M-V": 0.75}, {"member": "β-Si₃N₄(0001) with 6.0 NH₂ and 6.0 NH per nm²; site 1; (*N)₂(*NH)SiF; bond to *NH (a back bond)", "note": "Its own record lists a doubt.", "r²SCAN+rVV10": 1.41, "CCSD(T) on a cluster": 1.37, "HSE06-D3(BJ)": 1.37, "rev-vdW-DF2": 1.49, "RPBE": 2.0, "ωB97M-V on a cluster": 1.61}], "agreement": {"margin": 0.03, "all methods but CCSD(T) on a cluster and RPBE and ωB97M-V on a cluster": {"on_each_member's_sign": {"agree": 2, "disagree": 0}, "on_each_pair's_order": {"agree": 1, "disagree": 0}}, "all methods": {"on_each_member's_sign": {"agree": 2, "disagree": 0}, "on_each_pair's_order": {"agree": 1, "disagree": 0}}, "HSE06-D3(BJ) against r²SCAN+rVV10": {"on_each_member's_sign": {"agree": 2, "disagree": 0}, "on_each_pair's_order": {"agree": 1, "disagree": 0}, "mean_difference": 0.07, "mean_absolute_difference_as_percent_of_the_mean_size": 10.6, "mean_absolute_difference_in_changes_between_members_as_percent_of_their_mean_size": 29.7}, "rev-vdW-DF2 against r²SCAN+rVV10": {"on_each_member's_sign": {"agree": 2, "disagree": 0}, "on_each_pair's_order": {"agree": 1, "disagree": 0}, "mean_difference": 0.115, "mean_absolute_difference_as_percent_of_the_mean_size": 11.1, "mean_absolute_difference_in_changes_between_members_as_percent_of_their_mean_size": 9.5}, "CCSD(T) on a cluster against r²SCAN+rVV10": {"on_each_member's_sign": {"agree": 2, "disagree": 0}, "on_each_pair's_order": {"agree": 1, "disagree": 0}, "mean_difference": 0.05, "mean_absolute_difference_as_percent_of_the_mean_size": 8.7, "mean_absolute_difference_in_changes_between_members_as_percent_of_their_mean_size": 24.3}, "RPBE against r²SCAN+rVV10": {"on_each_member's_sign": {"agree": 2, "disagree": 0}, "on_each_pair's_order": {"agree": 1, "disagree": 0}, "mean_difference": 0.58, "mean_absolute_difference_as_percent_of_the_mean_size": 55.8, "mean_absolute_difference_in_changes_between_members_as_percent_of_their_mean_size": 2.7}}}, {"quantity": "the largest rise on the whole way from the reactants to the products, any desorption included, in eV", "methods_and_checks": [{"for": ["Si(111), with one F on each top Si atom; site 1; (*Si)₃SiF; bond to *Si (a back bond)"], "about": "Plane-wave PAW DFT on slabs in the DFT code, with no zero-point terms. A learned potential proposed the structures, r²SCAN+rVV10 converged them, and any other method is a single point on those. Where 17 saddles from the same search were set against experiments, mostly for small molecules on silicon and metals, r²SCAN+rVV10's energy from the gas was off by 0.38 eV on average (70% of their mean size), and too low in 16. Against seven measured activation energies of eliminations from silanes, halodisilanes and germanes in the gas, r²SCAN+rVV10 with zero-point terms was off by 0.18 eV on average (8%), and missed our mark on the changes between like reactions (0.28 eV off, or about 100% of their mean size). On those molecules ωB97M-V (7%) and CCSD(T) (5%) met our marks. The highest step of one atom's removal didn't predict the measured activation energies of eight whole etches of Si and SiO₂, and missed our mark. Three of those, all by halogens or their atoms, had a stage for which no path to a stable product was found, and the other five were off by 0.8 eV on average (about 80%). RPBE has no dispersion term, so can put a state that dispersion binds, as it does a large adsorbed molecule, far too high. The methods' agreement is therefore also counted without it."}, {"for": ["α-cristobalite SiO₂(101) with 4.9 single silanols per nm²; site 1; (*O)₃SiF; bond to *O (a back bond)", "β-Si₃N₄(0001) with 6.0 NH₂ and 6.0 NH per nm²; site 1; (*N)₂(*NH)SiF; bond to *NH (a back bond)"], "about": "Plane-wave PAW DFT on slabs in the DFT code, with no zero-point terms. A learned potential proposed the structures, r²SCAN+rVV10 converged them, and any other method is a single point on those. Where 17 saddles from the same search were set against experiments, mostly for small molecules on silicon and metals, r²SCAN+rVV10's energy from the gas was off by 0.38 eV on average (70% of their mean size), and too low in 16. Against seven measured activation energies of eliminations from silanes, halodisilanes and germanes in the gas, r²SCAN+rVV10 with zero-point terms was off by 0.18 eV on average (8%), and missed our mark on the changes between like reactions (0.28 eV off, or about 100% of their mean size). On those molecules ωB97M-V (7%) and CCSD(T) (5%) met our marks. The highest step of one atom's removal didn't predict the measured activation energies of eight whole etches of Si and SiO₂, and missed our mark. Three of those, all by halogens or their atoms, had a stage for which no path to a stable product was found, and the other five were off by 0.8 eV on average (about 80%). RPBE has no dispersion term, so can put a state that dispersion binds, as it does a large adsorbed molecule, far too high. The methods' agreement is therefore also counted without it. A value “on a cluster” is a hybrid's on the slab, corrected to the named method on a cluster that is cut from it, and so isn't independent of that hybrid's."}], "members": [{"member": "Si(111), with one F on each top Si atom; site 1; (*Si)₃SiF; bond to *Si (a back bond)", "note": "Other bonds changed too, so its value isn't this step's. One of its states has partly filled levels, and so no true spin state."}, {"member": "α-cristobalite SiO₂(101) with 4.9 single silanols per nm²; site 1; (*O)₃SiF; bond to *O (a back bond)", "note": "Its own record lists a doubt.", "r²SCAN+rVV10": 0.67, "CCSD(T) on a cluster": 0.81, "HSE06-D3(BJ)": 0.85, "rev-vdW-DF2": 0.82, "RPBE": 1.24, "ωB97M-V": 0.75}, {"member": "β-Si₃N₄(0001) with 6.0 NH₂ and 6.0 NH per nm²; site 1; (*N)₂(*NH)SiF; bond to *NH (a back bond)", "note": "Its own record lists a doubt.", "r²SCAN+rVV10": 1.41, "CCSD(T) on a cluster": 1.37, "HSE06-D3(BJ)": 1.37, "rev-vdW-DF2": 1.49, "RPBE": 2.17, "ωB97M-V on a cluster": 1.61}], "agreement": {"margin": 0.03, "all methods but CCSD(T) on a cluster and RPBE and ωB97M-V on a cluster": {"on_each_member's_sign": {"agree": 2, "disagree": 0}, "on_each_pair's_order": {"agree": 1, "disagree": 0}}, "all methods": {"on_each_member's_sign": {"agree": 2, "disagree": 0}, "on_each_pair's_order": {"agree": 1, "disagree": 0}}, "HSE06-D3(BJ) against r²SCAN+rVV10": {"on_each_member's_sign": {"agree": 2, "disagree": 0}, "on_each_pair's_order": {"agree": 1, "disagree": 0}, "mean_difference": 0.07, "mean_absolute_difference_as_percent_of_the_mean_size": 10.6, "mean_absolute_difference_in_changes_between_members_as_percent_of_their_mean_size": 29.7}, "rev-vdW-DF2 against r²SCAN+rVV10": {"on_each_member's_sign": {"agree": 2, "disagree": 0}, "on_each_pair's_order": {"agree": 1, "disagree": 0}, "mean_difference": 0.115, "mean_absolute_difference_as_percent_of_the_mean_size": 11.1, "mean_absolute_difference_in_changes_between_members_as_percent_of_their_mean_size": 9.5}, "CCSD(T) on a cluster against r²SCAN+rVV10": {"on_each_member's_sign": {"agree": 2, "disagree": 0}, "on_each_pair's_order": {"agree": 1, "disagree": 0}, "mean_difference": 0.05, "mean_absolute_difference_as_percent_of_the_mean_size": 8.7, "mean_absolute_difference_in_changes_between_members_as_percent_of_their_mean_size": 24.3}, "RPBE against r²SCAN+rVV10": {"on_each_member's_sign": {"agree": 2, "disagree": 0}, "on_each_pair's_order": {"agree": 1, "disagree": 0}, "mean_difference": 0.665, "mean_absolute_difference_as_percent_of_the_mean_size": 63.9, "mean_absolute_difference_in_changes_between_members_as_percent_of_their_mean_size": 25.7}}}, {"quantity": "the saddle's energy from the gas, in eV", "methods_and_checks": [{"for": ["Si(111), with one F on each top Si atom; site 1; (*Si)₃SiF; bond to *Si (a back bond)"], "about": "Plane-wave PAW DFT on slabs in the DFT code, with no zero-point terms. A learned potential proposed the structures, r²SCAN+rVV10 converged them, and any other method is a single point on those. Where 17 saddles from the same search were set against experiments, mostly for small molecules on silicon and metals, r²SCAN+rVV10's energy from the gas was off by 0.38 eV on average (70% of their mean size), and too low in 16. Against seven measured activation energies of eliminations from silanes, halodisilanes and germanes in the gas, r²SCAN+rVV10 with zero-point terms was off by 0.18 eV on average (8%), and missed our mark on the changes between like reactions (0.28 eV off, or about 100% of their mean size). On those molecules ωB97M-V (7%) and CCSD(T) (5%) met our marks. The highest step of one atom's removal didn't predict the measured activation energies of eight whole etches of Si and SiO₂, and missed our mark. Three of those, all by halogens or their atoms, had a stage for which no path to a stable product was found, and the other five were off by 0.8 eV on average (about 80%). RPBE has no dispersion term, so can put a state that dispersion binds, as it does a large adsorbed molecule, far too high. The methods' agreement is therefore also counted without it."}, {"for": ["α-cristobalite SiO₂(101) with 4.9 single silanols per nm²; site 1; (*O)₃SiF; bond to *O (a back bond)", "β-Si₃N₄(0001) with 6.0 NH₂ and 6.0 NH per nm²; site 1; (*N)₂(*NH)SiF; bond to *NH (a back bond)"], "about": "Plane-wave PAW DFT on slabs in the DFT code, with no zero-point terms. A learned potential proposed the structures, r²SCAN+rVV10 converged them, and any other method is a single point on those. Where 17 saddles from the same search were set against experiments, mostly for small molecules on silicon and metals, r²SCAN+rVV10's energy from the gas was off by 0.38 eV on average (70% of their mean size), and too low in 16. Against seven measured activation energies of eliminations from silanes, halodisilanes and germanes in the gas, r²SCAN+rVV10 with zero-point terms was off by 0.18 eV on average (8%), and missed our mark on the changes between like reactions (0.28 eV off, or about 100% of their mean size). On those molecules ωB97M-V (7%) and CCSD(T) (5%) met our marks. The highest step of one atom's removal didn't predict the measured activation energies of eight whole etches of Si and SiO₂, and missed our mark. Three of those, all by halogens or their atoms, had a stage for which no path to a stable product was found, and the other five were off by 0.8 eV on average (about 80%). RPBE has no dispersion term, so can put a state that dispersion binds, as it does a large adsorbed molecule, far too high. The methods' agreement is therefore also counted without it. A value “on a cluster” is a hybrid's on the slab, corrected to the named method on a cluster that is cut from it, and so isn't independent of that hybrid's."}], "members": [{"member": "Si(111), with one F on each top Si atom; site 1; (*Si)₃SiF; bond to *Si (a back bond)", "note": "Its own record lists a doubt. One of its states has partly filled levels, and so no true spin state.", "r²SCAN+rVV10": -0.34, "HSE06-D3(BJ)": -0.05, "rev-vdW-DF2": -0.27, "RPBE": 0.32}, {"member": "α-cristobalite SiO₂(101) with 4.9 single silanols per nm²; site 1; (*O)₃SiF; bond to *O (a back bond)", "note": "Its own record lists a doubt.", "r²SCAN+rVV10": 0.16, "CCSD(T) on a cluster": 0.33, "HSE06-D3(BJ)": 0.44, "rev-vdW-DF2": 0.37, "RPBE": 1.11, "ωB97M-V": 0.29}, {"member": "β-Si₃N₄(0001) with 6.0 NH₂ and 6.0 NH per nm²; site 1; (*N)₂(*NH)SiF; bond to *NH (a back bond)", "note": "Its own record lists a doubt.", "r²SCAN+rVV10": 1.04, "CCSD(T) on a cluster": 1.18, "HSE06-D3(BJ)": 1.25, "rev-vdW-DF2": 1.19, "RPBE": 2.17, "ωB97M-V on a cluster": 1.48}], "agreement": {"margin": 0.03, "all methods but RPBE and CCSD(T) on a cluster and ωB97M-V on a cluster": {"on_each_member's_sign": {"agree": 3, "disagree": 0}, "on_each_pair's_order": {"agree": 3, "disagree": 0}}, "all methods": {"on_each_member's_sign": {"agree": 2, "disagree": 1}, "on_each_pair's_order": {"agree": 3, "disagree": 0}}, "HSE06-D3(BJ) against r²SCAN+rVV10": {"on_each_member's_sign": {"agree": 3, "disagree": 0}, "on_each_pair's_order": {"agree": 3, "disagree": 0}, "mean_difference": 0.26, "mean_absolute_difference_as_percent_of_the_mean_size": 50.6, "mean_absolute_difference_in_changes_between_members_as_percent_of_their_mean_size": 5.8}, "rev-vdW-DF2 against r²SCAN+rVV10": {"on_each_member's_sign": {"agree": 3, "disagree": 0}, "on_each_pair's_order": {"agree": 3, "disagree": 0}, "mean_difference": 0.143, "mean_absolute_difference_as_percent_of_the_mean_size": 27.9, "mean_absolute_difference_in_changes_between_members_as_percent_of_their_mean_size": 10.1}, "RPBE against r²SCAN+rVV10": {"on_each_member's_sign": {"agree": 2, "disagree": 1}, "on_each_pair's_order": {"agree": 3, "disagree": 0}, "mean_difference": 0.913, "mean_absolute_difference_as_percent_of_the_mean_size": 177.9, "mean_absolute_difference_in_changes_between_members_as_percent_of_their_mean_size": 34.1}, "CCSD(T) on a cluster against r²SCAN+rVV10": {"on_each_member's_sign": {"agree": 2, "disagree": 0}, "on_each_pair's_order": {"agree": 1, "disagree": 0}, "mean_difference": 0.155, "mean_absolute_difference_as_percent_of_the_mean_size": 25.8, "mean_absolute_difference_in_changes_between_members_as_percent_of_their_mean_size": 3.4}}}, {"quantity": "the adsorption energy, in eV", "methods_and_checks": [{"for": ["Si(111), with one F on each top Si atom; site 1; (*Si)₃SiF; bond to *Si (a back bond)"], "about": "Plane-wave PAW DFT on slabs in the DFT code, with no zero-point terms. A learned potential proposed the structures, r²SCAN+rVV10 converged them, and any other method is a single point on those. Where 17 saddles from the same search were set against experiments, mostly for small molecules on silicon and metals, r²SCAN+rVV10's energy from the gas was off by 0.38 eV on average (70% of their mean size), and too low in 16. Against seven measured activation energies of eliminations from silanes, halodisilanes and germanes in the gas, r²SCAN+rVV10 with zero-point terms was off by 0.18 eV on average (8%), and missed our mark on the changes between like reactions (0.28 eV off, or about 100% of their mean size). On those molecules ωB97M-V (7%) and CCSD(T) (5%) met our marks. The highest step of one atom's removal didn't predict the measured activation energies of eight whole etches of Si and SiO₂, and missed our mark. Three of those, all by halogens or their atoms, had a stage for which no path to a stable product was found, and the other five were off by 0.8 eV on average (about 80%). RPBE has no dispersion term, so can put a state that dispersion binds, as it does a large adsorbed molecule, far too high. The methods' agreement is therefore also counted without it."}, {"for": ["α-cristobalite SiO₂(101) with 4.9 single silanols per nm²; site 1; (*O)₃SiF; bond to *O (a back bond)", "β-Si₃N₄(0001) with 6.0 NH₂ and 6.0 NH per nm²; site 1; (*N)₂(*NH)SiF; bond to *NH (a back bond)"], "about": "Plane-wave PAW DFT on slabs in the DFT code, with no zero-point terms. A learned potential proposed the structures, r²SCAN+rVV10 converged them, and any other method is a single point on those. Where 17 saddles from the same search were set against experiments, mostly for small molecules on silicon and metals, r²SCAN+rVV10's energy from the gas was off by 0.38 eV on average (70% of their mean size), and too low in 16. Against seven measured activation energies of eliminations from silanes, halodisilanes and germanes in the gas, r²SCAN+rVV10 with zero-point terms was off by 0.18 eV on average (8%), and missed our mark on the changes between like reactions (0.28 eV off, or about 100% of their mean size). On those molecules ωB97M-V (7%) and CCSD(T) (5%) met our marks. The highest step of one atom's removal didn't predict the measured activation energies of eight whole etches of Si and SiO₂, and missed our mark. Three of those, all by halogens or their atoms, had a stage for which no path to a stable product was found, and the other five were off by 0.8 eV on average (about 80%). RPBE has no dispersion term, so can put a state that dispersion binds, as it does a large adsorbed molecule, far too high. The methods' agreement is therefore also counted without it. A value “on a cluster” is a hybrid's on the slab, corrected to the named method on a cluster that is cut from it, and so isn't independent of that hybrid's."}], "members": [{"member": "Si(111), with one F on each top Si atom; site 1; (*Si)₃SiF; bond to *Si (a back bond)", "note": "Its own record lists a doubt. One of its states has partly filled levels, and so no true spin state.", "r²SCAN+rVV10": -0.37, "HSE06-D3(BJ)": -0.14, "rev-vdW-DF2": -0.25, "RPBE": 0.32}, {"member": "α-cristobalite SiO₂(101) with 4.9 single silanols per nm²; site 1; (*O)₃SiF; bond to *O (a back bond)", "note": "Its own record lists a doubt.", "r²SCAN+rVV10": -0.51, "CCSD(T) on a cluster": -0.49, "HSE06-D3(BJ)": -0.41, "rev-vdW-DF2": -0.45, "RPBE": -0.13, "ωB97M-V": -0.46}, {"member": "β-Si₃N₄(0001) with 6.0 NH₂ and 6.0 NH per nm²; site 1; (*N)₂(*NH)SiF; bond to *NH (a back bond)", "note": "Its own record lists a doubt.", "r²SCAN+rVV10": -0.37, "CCSD(T) on a cluster": -0.19, "HSE06-D3(BJ)": -0.12, "rev-vdW-DF2": -0.29, "RPBE": 0.17, "ωB97M-V on a cluster": -0.13}], "agreement": {"margin": 0.03, "all methods but RPBE and CCSD(T) on a cluster and ωB97M-V on a cluster": {"on_each_member's_sign": {"agree": 3, "disagree": 0}, "on_each_pair's_order": {"agree": 2, "disagree": 0, "too_close_to_tell": 1}}, "all methods": {"on_each_member's_sign": {"agree": 1, "disagree": 2}, "on_each_pair's_order": {"agree": 2, "disagree": 0, "too_close_to_tell": 1}}, "HSE06-D3(BJ) against r²SCAN+rVV10": {"on_each_member's_sign": {"agree": 3, "disagree": 0}, "on_each_pair's_order": {"agree": 2, "disagree": 0, "too_close_to_tell": 1}, "mean_difference": 0.193, "mean_absolute_difference_as_percent_of_the_mean_size": 46.4, "mean_absolute_difference_in_changes_between_members_as_percent_of_their_mean_size": 107.1}, "rev-vdW-DF2 against r²SCAN+rVV10": {"on_each_member's_sign": {"agree": 3, "disagree": 0}, "on_each_pair's_order": {"agree": 2, "disagree": 0, "too_close_to_tell": 1}, "mean_difference": 0.0867, "mean_absolute_difference_as_percent_of_the_mean_size": 20.8, "mean_absolute_difference_in_changes_between_members_as_percent_of_their_mean_size": 42.9}, "RPBE against r²SCAN+rVV10": {"on_each_member's_sign": {"agree": 1, "disagree": 2}, "on_each_pair's_order": {"agree": 2, "disagree": 0, "too_close_to_tell": 1}, "mean_difference": 0.537, "mean_absolute_difference_as_percent_of_the_mean_size": 128.8, "mean_absolute_difference_in_changes_between_members_as_percent_of_their_mean_size": 221.4}, "CCSD(T) on a cluster against r²SCAN+rVV10": {"on_each_member's_sign": {"agree": 2, "disagree": 0}, "on_each_pair's_order": {"agree": 1, "disagree": 0}, "mean_difference": 0.1, "mean_absolute_difference_as_percent_of_the_mean_size": 22.7, "mean_absolute_difference_in_changes_between_members_as_percent_of_their_mean_size": 114.3}}}, {"quantity": "the reaction energy, in eV", "methods_and_checks": [{"for": ["Si(111), with one F on each top Si atom; site 1; (*Si)₃SiF; bond to *Si (a back bond)"], "about": "Plane-wave PAW DFT on slabs in the DFT code, with no zero-point terms. A learned potential proposed the structures, r²SCAN+rVV10 converged them, and any other method is a single point on those. Where 17 saddles from the same search were set against experiments, mostly for small molecules on silicon and metals, r²SCAN+rVV10's energy from the gas was off by 0.38 eV on average (70% of their mean size), and too low in 16. Against seven measured activation energies of eliminations from silanes, halodisilanes and germanes in the gas, r²SCAN+rVV10 with zero-point terms was off by 0.18 eV on average (8%), and missed our mark on the changes between like reactions (0.28 eV off, or about 100% of their mean size). On those molecules ωB97M-V (7%) and CCSD(T) (5%) met our marks. The highest step of one atom's removal didn't predict the measured activation energies of eight whole etches of Si and SiO₂, and missed our mark. Three of those, all by halogens or their atoms, had a stage for which no path to a stable product was found, and the other five were off by 0.8 eV on average (about 80%). RPBE has no dispersion term, so can put a state that dispersion binds, as it does a large adsorbed molecule, far too high. The methods' agreement is therefore also counted without it."}, {"for": ["α-cristobalite SiO₂(101) with 4.9 single silanols per nm²; site 1; (*O)₃SiF; bond to *O (a back bond)", "β-Si₃N₄(0001) with 6.0 NH₂ and 6.0 NH per nm²; site 1; (*N)₂(*NH)SiF; bond to *NH (a back bond)"], "about": "Plane-wave PAW DFT on slabs in the DFT code, with no zero-point terms. A learned potential proposed the structures, r²SCAN+rVV10 converged them, and any other method is a single point on those. Where 17 saddles from the same search were set against experiments, mostly for small molecules on silicon and metals, r²SCAN+rVV10's energy from the gas was off by 0.38 eV on average (70% of their mean size), and too low in 16. Against seven measured activation energies of eliminations from silanes, halodisilanes and germanes in the gas, r²SCAN+rVV10 with zero-point terms was off by 0.18 eV on average (8%), and missed our mark on the changes between like reactions (0.28 eV off, or about 100% of their mean size). On those molecules ωB97M-V (7%) and CCSD(T) (5%) met our marks. The highest step of one atom's removal didn't predict the measured activation energies of eight whole etches of Si and SiO₂, and missed our mark. Three of those, all by halogens or their atoms, had a stage for which no path to a stable product was found, and the other five were off by 0.8 eV on average (about 80%). RPBE has no dispersion term, so can put a state that dispersion binds, as it does a large adsorbed molecule, far too high. The methods' agreement is therefore also counted without it. A value “on a cluster” is a hybrid's on the slab, corrected to the named method on a cluster that is cut from it, and so isn't independent of that hybrid's."}], "members": [{"member": "Si(111), with one F on each top Si atom; site 1; (*Si)₃SiF; bond to *Si (a back bond)", "note": "Other bonds changed too, so its value isn't this step's. One of its states has partly filled levels, and so no true spin state."}, {"member": "α-cristobalite SiO₂(101) with 4.9 single silanols per nm²; site 1; (*O)₃SiF; bond to *O (a back bond)", "note": "Its own record lists a doubt.", "r²SCAN+rVV10": 0.16, "CCSD(T) on a cluster": 0.2, "HSE06-D3(BJ)": 0.37, "rev-vdW-DF2": 0.37, "RPBE": 1.08, "ωB97M-V": 0.25}, {"member": "β-Si₃N₄(0001) with 6.0 NH₂ and 6.0 NH per nm²; site 1; (*N)₂(*NH)SiF; bond to *NH (a back bond)", "note": "Its own record lists a doubt.", "r²SCAN+rVV10": 0.68, "CCSD(T) on a cluster": 0.81, "HSE06-D3(BJ)": 0.76, "rev-vdW-DF2": 0.89, "RPBE": 1.85, "ωB97M-V on a cluster": 0.81}], "agreement": {"margin": 0.03, "all methods but CCSD(T) on a cluster and RPBE and ωB97M-V on a cluster": {"on_each_member's_sign": {"agree": 2, "disagree": 0}, "on_each_pair's_order": {"agree": 1, "disagree": 0}}, "all methods": {"on_each_member's_sign": {"agree": 2, "disagree": 0}, "on_each_pair's_order": {"agree": 1, "disagree": 0}}, "HSE06-D3(BJ) against r²SCAN+rVV10": {"on_each_member's_sign": {"agree": 2, "disagree": 0}, "on_each_pair's_order": {"agree": 1, "disagree": 0}, "mean_difference": 0.145, "mean_absolute_difference_as_percent_of_the_mean_size": 34.5, "mean_absolute_difference_in_changes_between_members_as_percent_of_their_mean_size": 25.0}, "rev-vdW-DF2 against r²SCAN+rVV10": {"on_each_member's_sign": {"agree": 2, "disagree": 0}, "on_each_pair's_order": {"agree": 1, "disagree": 0}, "mean_difference": 0.21, "mean_absolute_difference_as_percent_of_the_mean_size": 50.0, "mean_absolute_difference_in_changes_between_members_as_percent_of_their_mean_size": 0.0}, "CCSD(T) on a cluster against r²SCAN+rVV10": {"on_each_member's_sign": {"agree": 2, "disagree": 0}, "on_each_pair's_order": {"agree": 1, "disagree": 0}, "mean_difference": 0.085, "mean_absolute_difference_as_percent_of_the_mean_size": 20.2, "mean_absolute_difference_in_changes_between_members_as_percent_of_their_mean_size": 17.3}, "RPBE against r²SCAN+rVV10": {"on_each_member's_sign": {"agree": 2, "disagree": 0}, "on_each_pair's_order": {"agree": 1, "disagree": 0}, "mean_difference": 1.04, "mean_absolute_difference_as_percent_of_the_mean_size": 248.8, "mean_absolute_difference_in_changes_between_members_as_percent_of_their_mean_size": 48.1}}}]}